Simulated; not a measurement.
{"formula": "MgHg2CdTe4", "space_group": "I-42m", "property": "pair of antisites", "of": {"defect": "Hg and Mg on each other's sites", "charge": 0}, "method": {"name": "r²SCAN+rVV10 supercell, relaxed in a fixed cell", "program": "dft", "known_error": "It wasn't checked against measurement; in our tests larger cells changed it by up to 0.52 eV, and may change it by more where the two atoms aren't neighbours or leave their sites."}, "notes": ["Two nearby atoms of unlike elements, from among Cd, Hg, Mg and Te, were exchanged in a supercell of 64 atoms that repeats every 13.0 Å, and all atoms were relaxed in the fixed cell.", "Only the neutral defect was calculated, though in a crystal with a gap a charged one may cost less.", "The values leave out spin–orbit coupling.", "The remaining notes are on the crystal's structure and ground state.", "The ground state's two gaps alone don't show whether spin–orbit coupling has inverted the bands.", "Without spin–orbit coupling, a narrow gap in r²SCAN+rVV10 of a compound of Sb, Te, Hg or Tl can be too wide as well as too narrow.", "With spin–orbit coupling a gap in r²SCAN+rVV10 is usually too narrow, unless the bands are inverted, so it needn't be nearer the real one than the gap without."], "caution": "Some of these results are doubtful; see the notes after them.", "structure": {"cell": {"a": 6.513, "c": 12.954}, "sites": [["Mg", "2a", 0, 0, 0], ["Hg", "4d", 0, 0.5, 0.25], ["Cd", "2b", 0, 0, 0.5], ["Te", "8i", 0.2475, 0.2475, 0.1231]], "relaxed_in": "r²SCAN+rVV10", "starting_structure": "a calculated one from the Alexandria database"}, "values": {"energy_to_exchange_two_nearby_atoms_eV": -0.04}, "ground_state": {"method": "r²SCAN+rVV10", "program": "dft", "energy_above_hull_meV_per_atom": 11, "magnetic_order": "none"}, "notes_on_the_results": {"notes": ["The cheapest pair is Hg–Mg (4.59 Å), whose exchange takes −0.04 eV. Since that is below zero, the crystal is lower with some atoms exchanged than in this order.", "The mean distance to the atoms that were nearest to each site goes from 2.83 to 2.78 Å with Mg on Hg's site (4 Te) and from 2.78 to 2.82 Å with Hg on Mg's site (4 Te).", "The crystal's gap in r²SCAN+rVV10 is 0.72 eV, and the swap leaves no level deep in it, and no free electrons or holes.", "A learned potential (PET-OMat) gave DFT its first guesses, and found no other low minimum by pushing the atoms around this pair, leaving aside any in which it goes back. Also relaxed: Cd–Mg (4.61 Å), 0.03 eV higher; Cd–Hg (4.59 Å), 0.03 eV higher. Further pairs were relaxed only with that potential, which puts Hg–Te (2.83 Å), Mg–Te (2.78 Å) and Cd–Te (2.82 Å) higher, though it can misrank them."]}, "run_times": {"this_property": ["The learned potential PET-OMat, relaxations of a supercell with an antisite pair (64 atoms, 6 defect positions): 67 s on 16 vCPUs (AMD EPYC).", "r²SCAN+rVV10 relaxation in a fixed cell, 4 runs (64 atoms, 9 k-points): from 70 s to 84 s (both of those: 4 steps) on 16 vCPUs (AMD EPYC), summing to 5.2 min.", "r²SCAN+rVV10 single point, 9 runs (64 atoms): from 82 s to 2.4 min (both of those: 9 k-points, spin-polarised) on 16 vCPUs (AMD EPYC), summing to 17 min.", "r²SCAN+rVV10 single point (8 atoms, 72 k-points): 6 s on 4 vCPUs (Intel Xeon 6975P-C).", "Together these used 6.2 vCPU-hours.", "Its runs, timed or not, include those on the perfect crystal."]}}